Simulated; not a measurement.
{"formula": "C7H6AgF3N4O3S", "space_group": "P2_1", "property": "surface energy and band edges", "of": {"face": "(1 0 0)", "termination": "CO, with F at 0.17 Å beneath it as cut"}, "method": {"name": "r²SCAN+rVV10 on a slab, with HSE06 for the band edges that are marked so", "program": "dft", "known_error": "In our tests on ten faces, ionisation energies were on average 0.4 eV off in HSE06 and 0.8 in r²SCAN, and up to 1.1 and 1.7 too low (MgO), and seven faces' affinities 0.3 and 0.4 eV off on average, and up to 0.9 and 1.2; the surface energy is untested."}, "notes": ["The band edges are the crystal's own, and leave out the face's states in the gap.", "Layers, chains or molecules can stay where the learned potential left them, with forces under the limit, so the outer atoms' moves are unsure.", "The cut breaks 3.1 C–F (1.34 Å), 3.1 C–S (1.84 Å) and 3.1 O–S (1.45 Å) bonds per nm², for the two new faces together.", "The slab is bare and stoichiometric. A learned potential (PET-OMat) chose its cut and starting positions, from which r²SCAN+rVV10 relaxed it, with its middle held. A reconstruction may have been missed.", "The remaining notes are on the crystal's structure and ground state.", "r²SCAN+rVV10 puts Cu's and Ag's filled d levels too high, so such a compound's gap is typically 0.6 to 1.1 eV too narrow, and can close."], "caution": "Some of these results are doubtful; see the notes after them.", "values": {"surface_energy_J_per_m2": 0.14, "ionisation_energy_eV": 5.41, "electron_affinity_eV": 1.59, "ionisation_energy_hse06_eV": 5.78, "electron_affinity_hse06_eV": 1.12, "gap_at_face_eV": 3.58, "empty_surface_states_below_conduction_bottom_eV": 0.25, "tensile_surface_stress_averaged_over_directions_N_per_m": 0.1, "outer_atoms_move_out_from_slab_middle_A": {"O": -0.6, "C": 0.13}}, "structure": {"cell": {"a": 8.517, "b": 6.419, "c": 9.996, "beta": 90.56}, "sites": [["Ag", "2a", -0.0119, -0.0185, 0.2642], ["C", "2a", 0.0569, 0.4678, 0.1666], ["C", "2a", 0.0773, 0.4719, 0.4232], ["C", "2a", 0.0051, 0.9586, 0.6993], ["C", "2a", 0.0274, 0.964, 0.9549], ["C", "2a", 0.2123, 0.492, 0.1292], ["C", "2a", 0.162, -0.052, 0.6628], ["C", "2a", 0.4672, 0.3191, 0.7107], ["O", "2a", 0.2904, -0.0235, 0.1681], ["O", "2a", 0.4599, 0.669, 0.8397], ["O", "2a", 0.391, 0.1542, 0.3678], ["N", "2a", 0.0696, 0.4838, 0.9421], ["N", "2a", 0.022, 0.9731, 0.4746], ["N", "2a", 0.2151, 0.4998, -0.0046], ["N", "2a", 0.1668, -0.0436, 0.5288], ["H", "2a", 0.2023, 0.478, 0.4409], ["H", "2a", 0.1518, 0.949, 0.9735], ["H", "2a", 0.3084, 0.538, 0.9369], ["H", "2a", 0.3188, 0.5036, 0.1874], ["H", "2a", 0.268, -0.066, 0.7221], ["H", "2a", 0.2615, -0.0086, 0.4708], ["S", "2a", 0.4259, 0.0567, 0.2401], ["F", "2a", 0.3371, 0.3667, 0.641], ["F", "2a", 0.4437, 0.6954, 0.3653], ["F", "2a", 0.4249, 0.2109, 0.8194]], "relaxed_in": "r²SCAN+rVV10", "starting_structure": "a measured one from the Crystallography Open Database", "slab": {"atoms": 150, "thickness_A": 25.6, "surface_cell": {"a": 6.42, "b": 10.0, "gamma": 90.0}}}, "ground_state": {"method": "r²SCAN+rVV10", "program": "dft", "energy_above_hull_meV_per_atom": 297, "magnetic_order": "none"}, "notes_on_the_results": {"notes": ["Relaxing forms new C–O bonds of 1.18 Å.", "It moves O atoms by up to 2.3 Å, so the values are of a face that has rearranged, and may no longer end as it was cut.", "The remaining notes are on the crystal's structure and ground state.", "The crystal's relaxation moved far from the starting structure.", "Its volume ends 7% smaller than in the measured structure from which it began. The calculation leaves out thermal and zero-point expansion."]}, "run_times": {"this_property": ["The learned potential PET-OMat, first guess at the structure, which DFT may not use (50 atoms): 35 s on 4 vCPUs (AMD EPYC).", "The learned potential PET-OMat, screening and relaxations of candidate slabs, 8 runs: from 10 s (at most 128 atoms) to 23 min (at most 200 atoms, 8 faces) on 16 vCPUs, summing to 69 min.", "r²SCAN+rVV10 single point, 17 runs: from 12 s (50 atoms, 32 k-points) to 14 min (300 atoms, 18 k-points, cell with vacuum) on 16 vCPUs, summing to 34 min.", "r²SCAN+rVV10 relaxation in a fixed cell, 4 runs (6 k-points, cell with vacuum): from 1.7 min (100 atoms, 15 steps) to 2.4 min (150 atoms, 17 steps) on 16 vCPUs (AMD EPYC), summing to 8.1 min.", "r²SCAN+rVV10 single point with band energies, 4 runs: from 9 s (50 atoms, 12 k-points, bands at 1 k-point) to 2.0 min (150 atoms, 12 k-points, bands at 14 k-points, cell with vacuum) on 16 vCPUs (AMD EPYC), summing to 4.2 min.", "HSE06 single point with band energies (50 atoms, 12 k-points, bands at 3 k-points): 38 s on 16 vCPUs (AMD EPYC).", "HSE06 single point, 2 runs (100 atoms, cell with vacuum): 31 s (2 k-points) and 80 s (4 k-points) on 16 vCPUs (AMD EPYC).", "Together these used 31 vCPU-hours.", "These runs were for 6 cuts of its faces together."]}}